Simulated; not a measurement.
{"formula": "MgZnHfO4", "space_group": "Imma", "property": "lattice thermal conductivity", "of": {"temperature_K": 600}, "method": {"name": "the phonons' Boltzmann equation with three-phonon, four-phonon and isotope scattering, and wave-like tunnelling between branches, on forces from r²SCAN", "program": "The DFT code, phono3py 4.13 and FourPhonon 1.3, with our own scripts for the force constants", "known_error": "In our test of r²SCAN near 300 K on 7 crystals with such strongly damped phonons, it was typically a factor of 1.4 from the measured value, and mostly too low."}, "notes": ["The crystal is taken as perfectly ordered, and any mixing of its elements on one kind of site, as in a solid solution, would usually lower the conductivity, and greatly if their masses differ widely.", "The conductivity is a mean over directions, for the perfect lattice as it is at 0 K, whether or not that survives to this temperature.", "The force constants were fitted to the forces in 100 randomly displaced supercells, with Born charges found by perturbation theory with r²SCAN.", "The strongest bonds set the cubic forces' share, which says little of a loosely held atom.", "The carriers' medians are weighted by the heat that each mode carries, and that of the free path needn't be the product of the other two. These medians follow whichever modes still carry the heat, so more scattering can raise them.", "Branches are counted from the lowest at each wavevector.", "The phonons' mesh has 630 wavevectors, and a listed mode's share of the heat is that of all its equivalent wavevectors together. The modes nearest Γ also stand for the longer waves that the mesh misses, so their shares, and those of the lowest frequencies, depend on the mesh.", "Tunnelling between branches is in the conductivity, and is left out of the shares of the heat and of the medians.", "Wavevectors q are in the reciprocal axes of the conventional cell.", "The values leave out spin–orbit coupling.", "The remaining notes are on the crystal's structure and ground state.", "The gap in r²SCAN is typically 20 to 30% too narrow, by our tests."], "caution": "Some of these results are doubtful; see the notes after them.", "values": {"conductivity_W_per_m_K": 5.5, "conductivity_by_axis_W_per_m_K": {"a": 5.0, "b": 6.9, "c": 4.4}, "isotopically_pure_conductivity_W_per_m_K": 5.5, "conductivity_in_100_nm_grains_W_per_m_K": 3.6, "conductivity_by_axis_within_one_100_nm_grain_W_per_m_K": {"a": 3.4, "b": 4.5, "c": 2.9}, "frequency_below_which_heat_is_carried_in_100_nm_grains_cm-1": {"50%": 74, "90%": 235}, "percent_of_heat_by_the_lowest_three_branches_in_100_nm_grains": 63, "lattice_thermal_diffusivity_mm2_per_s": 1.6, "isochoric_heat_capacity_MJ_per_m3_K": 3.32, "heat_carriers": {"median_free_path_nm": 42, "median_speed_km_per_s": 3.1, "median_lifetime_ps": 12, "percent_of_heat_capacity_that_carries_half_the_heat": 0.37}, "frequency_below_which_heat_is_carried_cm-1": {"50%": 58, "90%": 182}, "percent_of_heat_by_frequency_cm-1": {"0 to 50": 40, "50 to 100": 39, "100 to 150": 10, "150 to 200": 3, "200 to 250": 4, "250 to 300": 1, "over 300": 4}, "percent_of_heat_by_branch": {"1": 23, "2": 32, "3": 20, "4": 5, "5": 6, "6": 1, "7 to 42": 12}, "modes_that_carry_the_most_heat": [{"branch": 2, "at": "q = (0, 1/7, 0)", "equivalent_wavevectors": 2, "frequency_cm-1": 29, "speed_km_per_s": 3.8, "lifetime_ps": 97, "percent_of_heat": 4.5}, {"branch": 3, "at": "q = (0, 1/7, 0)", "equivalent_wavevectors": 2, "frequency_cm-1": 54, "speed_km_per_s": 6.9, "lifetime_ps": 24, "percent_of_heat": 3.8}, {"branch": 3, "at": "q = (1/9, 0, 0)", "equivalent_wavevectors": 2, "frequency_cm-1": 35, "speed_km_per_s": 5.5, "lifetime_ps": 44, "percent_of_heat": 3.2}, {"branch": 2, "at": "q = (1/9, 1/7, 0)", "equivalent_wavevectors": 4, "frequency_cm-1": 35, "speed_km_per_s": 3.4, "lifetime_ps": 51, "percent_of_heat": 3.1}, {"branch": 2, "at": "q = (0, 0, 1/5)", "equivalent_wavevectors": 2, "frequency_cm-1": 28, "speed_km_per_s": 3.4, "lifetime_ps": 75, "percent_of_heat": 2.9}, {"branch": 2, "at": "q = (1/9, 0, 0)", "equivalent_wavevectors": 2, "frequency_cm-1": 21, "speed_km_per_s": 3.4, "lifetime_ps": 99, "percent_of_heat": 2.7}, {"branch": 2, "at": "q = (1/9, 1/7, 1/5)", "equivalent_wavevectors": 8, "frequency_cm-1": 46, "speed_km_per_s": 3.4, "lifetime_ps": 24, "percent_of_heat": 2.7}, {"branch": 3, "at": "q = (1/9, 1/7, 0)", "equivalent_wavevectors": 4, "frequency_cm-1": 60, "speed_km_per_s": 6.2, "lifetime_ps": 12, "percent_of_heat": 2.4}], "heat_capacity_weighted_anharmonic_linewidth_percent_of_frequency": 4.6, "cubic_forces_at_classical_thermal_displacements_percent_of_harmonic": 24, "four_phonon_percent_of_heat_carrying_phonons_scattering": 9, "tunnelling_percent_of_conductivity": 10}, "structure": {"cell": {"a": 6.004, "b": 6.265, "c": 8.649}, "sites": [["Mg", "4c", 0.25, 0.25, 0.25], ["Zn", "4e", 0, 0.25, 0.6385], ["Hf", "4a", 0, 0, 0], ["O", "8h", 0, 0.0181, 0.2378], ["O", "8i", 0.2317, 0.25, 0.0043]], "relaxed_in": "r²SCAN", "starting_structure": "a calculated one from the Alexandria database"}, "ground_state": {"method": "r²SCAN", "program": "dft", "energy_above_hull_meV_per_atom": 59, "magnetic_order": "none"}, "notes_on_the_results": {"notes": ["The conductivity would be 9% higher without four-phonon scattering, and unchanged in the relaxation-time approximation.", "Our own correction for the longest sound waves, which phono3py's mesh samples poorly, gives 16% of the conductivity.", "The grains' walls are taken to scatter every phonon. The conductivity in grains includes 0.54 W/(m K) of tunnelling, which was calculated again with the walls' scattering added to the modes' widths. The values by axis within one grain include tunnelling.", "Tunnelling isn't calculated again for the mean values without four-phonon scattering and with one isotope of each element, but is held at 0.54 W/(m K).", "By the fitted force constants, the lowest optical mode at Γ is 71 cm⁻¹, moving the atoms mostly along a, with 92% of its kinetic energy on Hf; and the lowest mode of the waves that double the cell, at q = (1/2, 0, 1/2), is 61 cm⁻¹, with 85% of its kinetic energy on Hf. A mode can be low because its atoms are heavy, so these shares needn't show which atom is held most loosely.", "At 600 K its phonons are strongly damped. Heat then also shifts their frequencies, which is left out, and can change the value by a third or more.", "A separate calculation of its harmonic spectrum, by frozen waves, found no imaginary mode at its own wavevectors."]}, "run_times": {"this_property": ["Drawing of randomly displaced supercells: 3 s on 4 vCPUs (AMD EPYC).", "r²SCAN single point, 78 runs: from 11 s (42 atoms, 4 k-points) to 30 s (70 atoms, 4 k-points) on 4 vCPUs (AMD EPYC), summing to 27 min.", "r²SCAN single point, 26 runs: from 9 s (56 atoms, 2×2×2 k-mesh) to 23 s (70 atoms, 12 k-points) on 16 vCPUs (AMD EPYC), summing to 5.6 min.", "r²SCAN DFPT permittivity and Born charges with their ground state (14 atoms, 4×4×4 k-mesh, further k-points of its own for the field's response): 11 s on 16 vCPUs (AMD EPYC).", "phono3py and FourPhonon, phonon Boltzmann transport with three-phonon scattering and randomly sampled four-phonon processes, after a fit of force constants to given forces (14 atoms, 630 three-phonon q-points): 4.3 min on 16 vCPUs (AMD EPYC).", "Together these used 4.5 vCPU-hours."]}}